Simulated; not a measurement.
{"formula": "C11H12OS2", "space_group": "P-1", "property": "effective masses", "method": {"name": "r²SCAN+rVV10 without spin–orbit coupling or phonons, as the bare bands' conductivity masses, averaged over each edge's carriers at 300 K", "program": "The DFT code and BoltzTraP2 26.3.1"}, "notes": ["A carrier's mass is the harmonic mean over directions.", "The distance to the next band is the least at one k-point, among the states within 0.1 eV of the edge.", "Values are capped at 50 mₑ. A heavier mass is only rough, and the interpolation's noise can make it far too light.", "Coordinates of k are in the reciprocal axes of the conventional cell.", "The remaining notes are on the crystal's structure and ground state.", "In a crystal of molecules, the gap in r²SCAN+rVV10 was typically 35 to 45% narrower than by G₀W₀ in our tests."], "structure": {"cell": {"a": 6.447, "b": 8.16, "c": 10.342, "alpha": 68.89, "beta": 87.64, "gamma": 79.12}, "sites": [["C", "2i", 0.0356, 0.1679, 0.1273], ["C", "2i", 0.1973, 0.6885, 0.2933], ["C", "2i", 0.2167, 0.3194, 0.2793], ["C", "2i", 0.2318, 0.5219, 0.4148], ["C", "2i", 0.2479, 0.3484, 0.4118], ["C", "2i", 0.2426, 0.1421, 0.0544], ["C", "2i", 0.253, 0.5439, 0.5413], ["C", "2i", 0.2937, 0.2027, 0.5352], ["C", "2i", 0.294, 0.3978, 0.6639], ["C", "2i", 0.3171, 0.2269, 0.66], ["C", "2i", 0.3783, 0.281, 0.041], ["H", "2i", 0.0607, 0.7009, 0.9284], ["H", "2i", 0.0563, 0.9322, 0.8714], ["H", "2i", 0.1294, 0.4416, 0.2032], ["H", "2i", 0.1873, 0.8087, 0.3213], ["H", "2i", 0.2005, 0.1527, 0.9497], ["H", "2i", 0.2383, 0.6782, 0.5424], ["H", "2i", 0.3101, 0.068, 0.5349], ["H", "2i", 0.3122, 0.4186, 0.7603], ["H", "2i", 0.2913, 0.4165, 0.9856], ["H", "2i", 0.3323, 0.0073, 0.1067], ["H", "2i", 0.3547, 0.1094, 0.7535], ["H", "2i", 0.4798, 0.7383, 0.0173], ["O", "2i", 0.1832, 0.7046, 0.1718], ["S", "2i", 0.0649, 0.1433, 0.3075], ["S", "2i", 0.4743, 0.2759, 0.2054]], "relaxed_in": "r²SCAN+rVV10", "starting_structure": "a measured one from the Crystallography Open Database"}, "values": {"electron_mass_mₑ": 12, "electron_masses_by_direction_mₑ": {"at 19° from a": 5.5, "at 17° from c": 17, "normal to the ac plane": "over 50"}, "electron_density_of_states_mass_mₑ": 13, "effective_density_of_conduction_states_at_300_K_per_cm3": 1.2e+21, "conduction_bottom_at": "near k = (0.28, 0.31, −0.32)", "distance_to_the_next_conduction_band_eV": 0.1, "hole_mass_mₑ": 7.3, "hole_masses_by_direction_mₑ": {"at 19° from b": 3.8, "at 26° from the normal to the bc plane": 8.4, "at 16° from the normal to the ab plane": 34}, "hole_density_of_states_mass_mₑ": 7.1, "effective_density_of_valence_states_at_300_K_per_cm3": 4.7e+20, "valence_top_at": "Γ", "distance_to_the_next_valence_band_eV": 0.02}, "ground_state": {"method": "r²SCAN+rVV10", "program": "dft", "energy_above_hull_meV_per_atom": 158, "magnetic_order": "none"}, "notes_on_the_results": {"notes": ["Electrons, whose edge lies at a point near k = (0.28, 0.31, −0.32): 5.52 mₑ at 19° from a, 16.9 at 17° from c and 220 normal to the ac plane, with a harmonic mean of 12.2. Their density-of-states mass, with all bands and valleys, is 13.0 mₑ. At the edge's own wavevector, the next band lies 0.33 eV higher. Among the states within 0.1 eV of the edge, that vertical distance falls to about 0.10 eV.", "The remaining notes are on the crystal's structure and ground state.", "Its volume ends 6% smaller than in the measured structure from which it began. The calculation leaves out thermal and zero-point expansion."], "on_the_method": {"known_error": "We have no test on crystals of molecules or on bands as narrow as its electrons' and holes', whose masses depend strongly on the functional, and whose real carriers often hop as small polarons."}}, "run_times": {"this_property": ["r²SCAN+rVV10 single point with band energies, 6 runs (52 atoms, 24 k-points): from 4 s (bands at 1 k-point) to 38 s (bands at 296 k-points) on 16 vCPUs, summing to 1.9 min.", "BoltzTraP2, band interpolation and Boltzmann transport (52 atoms, 5 bands, 383 irreducible k-points): 5 s on 4 vCPUs (AMD EPYC).", "Together these used 32 vCPU-minutes."]}}